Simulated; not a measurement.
{"formula": "AuSn6Se3S2", "space_group": "C2/m", "property": "plasma frequency and Fermi velocity", "method": {"name": "r²SCAN+rVV10", "program": "The DFT code and BoltzTraP2 26.3.1", "known_error": "In our tests on 28 metals, its plasma frequencies missed the measured ones by 13% in the median and were mostly too high, most of all in the magnets Fe and FeSn, at 1.7 and 2.6 times the measured."}, "notes": ["BoltzTraP2 interpolated the bands from 4057 irreducible k-points. The sums over the Fermi surface are at 300 K, without spin–orbit coupling. The plasma frequency is Drude's, unscreened. All electrons are taken to have one mean free path λ, which isn't calculated. Correlations that make electrons heavier are left out."], "structure": {"cell": {"a": 7.126, "b": 12.352, "c": 7.112, "beta": 108.93}, "sites": [["Au", "2a", 0, 0, 0], ["Sn", "4i", 0.244, 0, 0.7605], ["Sn", "8j", 0.2394, 0.1628, 0.2321], ["Se", "2d", 0, 0.5, 0.5], ["Se", "4h", 0, 0.1747, 0.5], ["S", "4g", 0, 0.3358, 0]], "relaxed_in": "r²SCAN+rVV10", "starting_structure": "a calculated one from the Alexandria database"}, "values": {"plasma_frequency_eV": 3.95, "rms_fermi_velocity_1e5_m_per_s": 7.14, "resistivity_times_mean_free_path_1e-16_ohm_m2": 24.0, "lowest_plasma_frequency_eV": 3.67, "highest_plasma_frequency_eV": 4.33, "resistivity_times_mean_free_path_along_best_axis_1e-16_ohm_m2": 20.6, "resistivity_times_mean_free_path_along_worst_axis_1e-16_ohm_m2": 29.8}, "ground_state": {"method": "r²SCAN+rVV10", "program": "dft", "energy_above_hull_meV_per_atom": 79, "magnetic_order": "none"}, "notes_on_the_results": {"notes": ["The plasma frequency is 4.33 eV at 13° from [101], 3.84 at 13° from [10−1] and 3.67 along b, with a root mean square of 3.95. On their own k-mesh, these sums have 0.29 states per eV and atom at the Fermi level.", "The resistivity times λ is 20.6 × 10⁻¹⁶ Ω m² normal to the bc plane, 23.4 along c and 29.8 along b, with a harmonic mean of 24.0."]}, "run_times": {"this_property": ["r²SCAN+rVV10 single point with band energies, 11 runs (12 atoms, 180 k-points): from 22 s (bands at 88 k-points) to 88 s (bands at 1,352 k-points) on 16 vCPUs, summing to 7.9 min.", "BoltzTraP2, band interpolation and Boltzmann transport, 4 runs (12 atoms, 4 bands): from 4 s (88 irreducible k-points) to 11 s (1,550 irreducible k-points) on 4 vCPUs (AMD EPYC), summing to 25 s.", "BoltzTraP2, band interpolation and Boltzmann transport (12 atoms, 4 bands, 4,057 irreducible k-points): 36 s on 32 vCPUs (Intel Xeon).", "Together these used 2.5 vCPU-hours."]}}